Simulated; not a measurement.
{"formula": "TiPtSn", "space_group": "F-43m", "property": "Pockels effect", "method": {"name": "r²SCAN perturbation theory for χ⁽²⁾, the Raman tensors, the Born charges and the vibrations at Γ, in a clamped cell at 0 K and at low optical frequency", "program": "The DFT code, with our own scripts for combining those by Veithen, Gonze and Ghosez's formula", "known_error": "In our tests on three crystals whose gaps in r²SCAN are under 1.5 eV, CdSe's r was 0.9 times the measured one, GaAs's 1.4 times, and CuCl's had the wrong sign."}, "notes": ["r is in Voigt's notation, with x, y and z along a, b and c. Symmetry gives the entries that aren't listed, and all change sign in the inverted crystal.", "Each largest value is over all polarisations of the light and directions of the field. The field's sense, which isn't given, is the one that makes r positive, and its parts' signs follow that.", "A field E changes the refractive index n by −n³rE/2.", "A direction in square brackets is a lattice vector's.", "The values leave out spin–orbit coupling.", "The remaining notes are on the crystal's structure and ground state.", "In an intermetallic compound, boride, carbide or silicide of a transition metal, the gap in r²SCAN can be too wide as well as too narrow.", "With spin–orbit coupling a gap in r²SCAN is usually too narrow, so it needn't be nearer the real one than the gap without."], "structure": {"cell": {"a": 6.188}, "sites": [["Ti", "4a", 0, 0, 0], ["Pt", "4c", 0.25, 0.25, 0.25], ["Sn", "4b", 0.5, 0.5, 0.5]], "relaxed_in": "r²SCAN", "starting_structure": "a measured one from the Crystallography Open Database"}, "values": {"largest_r_pm_per_V": 1.57, "largest_n3r_pm_per_V": 122, "largest_n3r_over_the_permittivity_along_the_field_pm_per_V": 5.12, "of_the_largest_r": {"light_polarised": "along [111]", "field": "along [111]", "electrons_part_pm_per_V": 0.65, "ions_part_pm_per_V": 0.93, "clamped_permittivity_along_the_field": 23.9, "vibrations_that_give_most": [{"frequency_cm-1": 217, "part_pm_per_V": 0.99, "kinetic_energy": "87% on Ti"}]}, "r_pm_per_V": {"r41": -1.36}, "electrons_parts_pm_per_V": {"r41": -0.56}, "ions_parts_pm_per_V": {"r41": -0.8}, "refractive_index": 4.268}, "ground_state": {"method": "r²SCAN", "program": "dft", "energy_above_hull_meV_per_atom": 0, "magnetic_order": "none"}, "notes_on_the_results": {"notes": ["The electrons' response keeps r²SCAN's own gap, which is about 1.0 eV on its k-mesh, though a mesh can miss the band edges. The cell is clamped, as above its acoustic resonances, so the part that a piezoelectric strain adds is left out.", "The product n³r is largest for about the same light and field as r.", "The ratio of n³r to the clamped permittivity along the field is largest for about the same light and field as r."]}, "run_times": {"this_property": ["r²SCAN DFPT Raman tensors and χ⁽²⁾ with their ground state (3 atoms, 6×6×6 k-mesh, 8×8×8 k-mesh for the density and further k-points of its own for the field's response): 12 s on 16 vCPUs (AMD EPYC).", "r²SCAN DFPT Γ-point phonons, permittivity and Born charges with their ground state (3 atoms, 6×6×6 k-mesh, 6×6×6 k-mesh for the density and further k-points of its own for the field's response): 13 s on 4 vCPUs (AMD EPYC).", "Together these used 4.1 vCPU-minutes."]}}